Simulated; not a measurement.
{"formula": "CsTl3Cl4", "space_group": "Cmmm", "property": "refractive index and optical absorption", "method": {"name": "r²SCAN+rVV10 by independent particles, moved to HSE06's gap, without excitons, local fields, phonons or spin–orbit coupling", "program": "dft", "known_error": "In our tests on 54 crystals with direct gaps over 1.2 eV, it missed the refractive index measured below the gap by 3% on average, while Abbe numbers were about a quarter too high, and absorption near the edge was often only half the measured."}, "notes": ["If p, d or f levels of Tl form a band edge, spin–orbit coupling mixes them, which can shrink the spread between polarisations.", "The onsets share the error of HSE06's gap. In our tests on ten halides of Tl or Pb, HSE06 without spin–orbit coupling missed the measured gap by 0.3 eV on average, either way.", "In our tests on five halides of Tl or Pb, HSE06's gap with the coupling was 0.4 to 1.0 eV narrower than the measured one.", "Coordinates of k are in the reciprocal axes of the conventional cell.", "The remaining notes are on the crystal's structure and ground state.", "Without spin–orbit coupling, the gap in r²SCAN+rVV10 of a halide of Tl or Pb is typically about 10% too narrow.", "With spin–orbit coupling a gap in r²SCAN+rVV10 is usually too narrow, so it needn't be nearer the real one than the gap without."], "caution": "Some of these results are doubtful; see the notes after them.", "structure": {"cell": {"a": 9.188, "b": 13.001, "c": 4.603}, "sites": [["Cs", "2a", 0, 0, 0], ["Tl", "2b", 0.5, 0, 0], ["Tl", "4f", 0.25, 0.25, 0.5], ["Cl", "4h", 0.2645, 0, 0.5], ["Cl", "4i", 0, 0.2567, 0]], "relaxed_in": "r²SCAN+rVV10", "starting_structure": "a calculated one from the Alexandria database"}, "values": {"refractive_index_at_long_wavelengths": 1.94, "electronic_permittivity": 3.75, "refractive_index_at_589_nm": 2.0, "birefringence_at_long_wavelengths": 0.004, "birefringence_at_589_nm": 0.005, "abbe_number": 20, "onset_of_direct_absorption_at_1_per_μm_eV": 3.7, "onset_above_band_gap_eV": 0.05, "onset_of_direct_absorption_at_10_per_μm_eV": 4.43, "direct_absorption_at_589_nm_per_μm": 0, "efficiency_of_an_ideal_solar_cell_0.5_μm_thick_by_direct_absorption_percent": 0.5}, "ground_state": {"method": "r²SCAN+rVV10", "program": "dft", "energy_above_hull_meV_per_atom": 51, "magnetic_order": "none"}, "notes_on_the_results": {"notes": ["Every transition is moved up by 0.55 eV, which makes the least direct gap 3.65 eV, as in HSE06. That is also its band gap.", "The transition across r²SCAN+rVV10's least direct gap, at the zone-boundary point k = (0, 1, 0.5), is allowed: its Kane energy 2|p|²/m is 1.57 eV, as a mean over polarisations (0.00 along a, 0.00 along b and 4.7 along c).", "Some polarisation reaches 1 per μm at 3.68 eV, and at 4.12 eV all of them do, a spread of 0.45 eV. By axis, it is first reached at 3.68 eV along a, 4.12 eV along b and 3.68 eV along c.", "Up to 11 eV, the mean ε₂, smoothed by 0.1 eV, has peaks of 6.5 at 6.1 eV and 4.0 at 8.1 eV.", "Spin–orbit coupling, which is left out, narrows the least direct gap by 0.32 eV, and may move the onsets by as much."]}, "run_times": {"this_property": ["HSE06 single point (8 atoms, 16 k-points): 6 s on 16 vCPUs (AMD EPYC).", "r²SCAN+rVV10 single point with independent-particle optics (8 atoms, 54 k-points, 86 bands, k·p interpolation between the k-points): 39 s on 4 vCPUs (Intel Xeon).", "r²SCAN+rVV10 single point with independent-particle optics (8 atoms, 54 k-points, 1 k-point for the optics, 20 empty bands): 22 s on 4 vCPUs (Intel Xeon).", "Together these used 5.7 vCPU-minutes."]}}